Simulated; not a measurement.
{"formula": "La2Co3CuGe4", "space_group": "P-4m2", "property": "Bader charges", "method": {"name": "r²SCAN, with Bader's analysis of the density", "program": "our DFT code", "known_error": "In our tests on over 100 crystals, our DFT code's and VASP's mean charges of an element differed by 0.01 e in the median, and by about 0.3 e at most, in perchlorates, where our DFT code's match a calculation with all the electrons."}, "notes": ["Sites are numbered by element in the order of the structure's list, and are given only where an element's atoms differ by 0.05 e or more.", "A Bader charge is not an oxidation state: in a salt it's usually smaller, and in an alloy it also counts how the atoms share the space.", "Our own script averages the atoms' charges, and gives any maximum of the density on a bond between two like atoms of a non-metal or metalloid to those atoms.", "Electrons between the atoms, as in an electride, count as an atom's unless the density has a maximum there.", "The remaining notes are on the crystal's structure and ground state.", "r²SCAN puts the magnetic metals Cr, Fe and Co too low in energy beside many of their compounds, so one that has been made can seem unstable, most of all where that element is among its competing phases.", "r²SCAN can give a metal moments that are too large, or that the real one lacks, and can choose the wrong order."], "caution": "The crystal's structure or ground state is in some doubt; see the notes after the results.", "values": {"mean_charges_e": {"La": 1.52, "Co": -0.18, "Cu": -0.18, "Ge": -0.58}, "charges_of_unlike_sites_e": {"Co1": -0.22, "Co2": -0.23, "Co3": -0.08, "Ge1": -0.62, "Ge2": -0.53}, "mean_basin_volumes_Å3": {"La": 21.1, "Co": 14.2, "Cu": 14.3, "Ge": 19.2}}, "structure": {"cell": {"a": 4.162, "c": 10.164}, "sites": [["La", "2g", 0, 0.5, 0.2452], ["Co", "1a", 0, 0, 0], ["Co", "1b", 0.5, 0.5, 0], ["Co", "1c", 0.5, 0.5, 0.5], ["Cu", "1d", 0, 0, 0.5], ["Ge", "2g", 0, 0.5, 0.6223], ["Ge", "2g", 0, 0.5, 0.8885]], "relaxed_in": "r²SCAN", "starting_structure": "a calculated one, made by putting other elements into a structure from the Materials Project or the Crystallography Open Database and relaxing it with the learned potential PET-OMat"}, "ground_state": {"method": "r²SCAN", "program": "our DFT code", "energy_above_hull_meV_per_atom": 11, "magnetic_order": "antiferromagnetic"}, "notes_on_the_results": {"notes": ["The remaining notes are on the crystal's structure and ground state.", "In its magnetic order, a distortion strains the crystal by up to 0.6%, which is averaged out in the structure that is given."]}, "run_times": {"this_property": ["Our DFT code, r²SCAN single point with Bader charges (20 atoms, 288 k-points, spin-polarised): 8.5 min on 16 vCPUs (Intel Xeon)."]}}